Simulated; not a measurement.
{"formula": "DyHBr2", "space_group": "R3m", "property": "refractive index and optical absorption", "method": {"name": "r²SCAN+rVV10 by independent particles, moved to HSE06's gap, without excitons, local fields, phonons or spin–orbit coupling", "program": "our DFT code", "known_error": "We have no test with 4f electrons held in the core, and in our tests on 54 other crystals with direct gaps over 1.2 eV, it missed the refractive index measured below the gap by 3% on average."}, "notes": ["Local fields would lower the index and the absorption most for light polarised perpendicular to its layers. In our tests on four layered semiconductors, that index less the one within the layers was 0.2 to 0.6 too high, so a large birefringence may be half the real one, and a small one many times too small or of the wrong sign. The 4f electrons of Dy are held in the core, so every transition from or to them is missing, and the real crystal can absorb light below these onsets.", "The onsets rest on HSE06's gap, which is too narrow in such halides, and leave out excitons, which lower a real edge and so take back part of that error. In our tests on five, that gap lay from 1.5 eV under the measured edge of absorption to 0.3 above it.", "Coordinates of k are in the reciprocal axes of the conventional cell.", "The remaining notes are on the crystal's structure and ground state.", "Dy is calculated as trivalent, with its 4f electrons held in the core, so their moment and levels are left out. Its PAW file is pslibrary's, regenerated with an added f projector that was set by agreement with VASP.", "The gap in r²SCAN+rVV10 is usually too narrow, but the 4f levels that are left out, above all Pr's and Tb's, can really lie inside a wide gap, and make the real one narrower still."], "structure": {"cell": {"a": 3.8, "c": 20.988}, "sites": [["Dy", "3a", 0, 0, 0], ["H", "3a", 0, 0, 0.3333], ["Br", "3a", 0, 0, 0.5758], ["Br", "3a", 0, 0, 0.7574]], "relaxed_in": "r²SCAN+rVV10", "starting_structure": "a calculated one from the Alexandria database"}, "values": {"refractive_index_at_long_wavelengths": 2.09, "electronic_permittivity": 4.37, "refractive_index_at_589_nm": 2.15, "refractive_index_at_589_nm_by_polarisation": {"across c": 2.18, "along c": 2.09}, "birefringence_at_long_wavelengths": 0.073, "birefringence_at_589_nm": 0.087, "abbe_number": 25, "onset_of_direct_absorption_at_1_per_μm_eV": 4.76, "onset_above_band_gap_eV": 0.12, "onset_of_direct_absorption_at_10_per_μm_eV": 4.92, "direct_absorption_at_589_nm_per_μm": 0, "efficiency_of_an_ideal_solar_cell_0.5_μm_thick_by_direct_absorption_percent": 0.0}, "ground_state": {"method": "r²SCAN+rVV10", "program": "our DFT code", "energy_above_hull_meV_per_atom": 0, "magnetic_order_without_4f_moments": "none"}, "notes_on_the_results": {"notes": ["Every transition is moved up by 0.52 eV, which makes the least direct gap 4.67 eV, as in HSE06. The band gap in HSE06 is 4.64 eV, and without phonons nothing is absorbed between the two.", "The transition across r²SCAN+rVV10's least direct gap, at the zone-boundary point k = (0, 0, 1.5), is forbidden or nearly so: its Kane energy 2|p|²/m is under 0.01 eV. The first transition at that point whose mean Kane energy is 1 eV or more lies 0.14 eV higher.", "Some polarisation reaches 1 per μm at 4.75 eV, and at 4.96 eV all of them do, a spread of 0.20 eV. By axis, it is first reached at 4.75 eV across c and 4.96 eV along c.", "Up to 12 eV, the mean ε₂, smoothed by 0.1 eV, has 5 peaks, of which the lowest in energy and the most prominent are 3.0 at 5.1 eV, 9.7 at 7.2 eV, 8.3 at 8.0 eV and 7.5 at 8.6 eV.", "The remaining notes are on the crystal's structure and ground state.", "The crystal's relaxation began in space group Cm with 4 atoms in the primitive cell, and ended within 0.03 Å of the higher symmetry of space group R3m."]}, "run_times": {"this_property": ["Our DFT code, HSE06 single point with band energies (4 atoms, 64 k-points, bands at 6 k-points): 51 s on 16 vCPUs (Intel Xeon).", "Our DFT code, r²SCAN+rVV10 single point with independent-particle optics (4 atoms, 192 k-points, 36 bands, k·p interpolation between the k-points): 37 s on 4 vCPUs (Intel Xeon).", "Our DFT code, r²SCAN+rVV10 single point with independent-particle optics (4 atoms, 192 k-points, 1 k-point for the optics, 15 empty bands): 26 s on 4 vCPUs (Intel Xeon).", "Together these used 18 vCPU-minutes."]}}